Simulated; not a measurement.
{"film": "amorphous In–Ga–Zn oxide (In:Ga:Zn = 4:2:3)", "defect": "one added H", "method": "Plane-wave PAW DFT in VASP 6.6.1, with the potentials In_d, Ga_d_GW, Zn, O and H, at 450 eV, in a periodic amorphous cell of about 72 metal atoms, made self-consistent at the one k-point (¼, ¼, ¼). Each run begins with a rough one in PBEsol, which in a charged cell gives a BRMIX warning, as it starts from neutral atoms. Every run is a single point at a structure that r²SCAN relaxed in our DFT code, in a cell that a learned potential had quenched. A defect's structure is a minimum from a search about one site. It needn't be the lowest there, nor its charge the stable one. The cell has one defect for about 100 O, and a uniform background cancels any charge. Its O are matched to the perfect film's by the least movement, which also names any vacant site, and a distance from the defect is from the nearest of that site and its H. r²SCAN and LAK are meta-GGAs, and HSE06 is a screened hybrid. A quadrupole coupling, as NMR sees it, is C_Q = eQV_zz/h, where V_zz is the largest principal value in size of the electric field gradient at the nucleus, with the atoms at rest and no spin. η is that tensor's asymmetry, from 0 to 1, and near 1 the sign of C_Q means little. Q is 2.85783 for ²H, −25.58 for ¹⁷O, 772 for ¹¹⁵In, 107 for ⁷¹Ga and 122 for ⁶⁷Zn, in mb (Pyykkö, Mol. Phys. 116, 1328, 2018), the last good to 8%. The cores are frozen, so their polarisation is left out. The atoms described are any H, any hydroxyl's O, the nearest metal to any H on metal and, where electrons are trapped, the nearby metal or pair of metals whose spheres gain most s electrons in r²SCAN. Beside an H, those must also match the metals that hold the electrons in our DFT code. If that leaves no O or no metal, the most changed one is added, which is that within 4 Å whose 1s level the defect moves most, up or down. In, Ga and Zn count as bonded to O within 2.65, 2.35 and 2.5 Å, and to H within 2.45, 2.2 and 2.25, and H to O within 1.3.", "film's_making": "The film is modelled by 6 cubic, periodic and stoichiometric cells of 168 atoms, with no surface and no hydrogen of their own. A learned potential cooled each from a melt, at 10 K/ps from 1,900 to 700 K, at no pressure. 2 more of this film's cells were dropped for beginning to crystallise. r²SCAN relaxed the cells to zero pressure, though a cube keeps a shear stress of about 1 GPa, and aged them: it put a vacancy (neutral, and +2) or a proton at each O, or a hydride beside each metal atom, relaxed, undid that and relaxed again, and kept any form that was over 0.04 eV lower with no O–O or metal–metal bond. A wider search can still find lower ones. A sputtered or ALD film isn't made so, and its structure may differ.", "known_errors": "Against PySCF's r²SCAN with all electrons in 11 small molecules, the gradients at In, Ga and Zn were on average 10 to 12% too small with the usual potentials, and 2 to 4% with semicore ones, which free the next s and p shells. With either they were about 4% too small at O, and 3% too large at H. In four cells of amorphous InGaZnO₄, semicore potentials raised In's by 10%, Ga's by 9% and Zn's by 4%. No value here is corrected for that. In five defects' cells with the usual potentials, a cutoff of 600 eV or four k-points moved an element's in r²SCAN by under 1% on average. No larger cell was tried, and no second code has repeated a film.", "lab_check": "Against seven measured couplings of Zn, Ga and O in crystalline oxides and hydroxides, r²SCAN's median miss was 20%, which misses our bar of 15%, LAK's 20% and HSE06's 18%. r²SCAN's were 20 to 26% too small at three Ga, 43% at the one Zn, and up to 17% too large at three O. With semicore potentials, which we tried afterwards, its median miss was 18%. We found none at In or H, or in a film.", "series": "Quadrupole couplings: added H atoms in amorphous In–Ga–Zn oxide (In:Ga:Zn = 4:2:3)", "cell": {"name": "cell 3, site 123", "atoms_with_no_defect": "In32 Ga16 Zn24 O96", "side_Å": 13.0, "film's_density_g/cm³": 6.04}, "charge": "−1", "hydrogen_is": "H on metal", "atoms_within_4_Å_of_the_defect_or_described_below,_by_their_numbers_in_this_cell,_xyz_in_Å": "H 168: 0.00 0.00 0.00; In 1: 0.11 0.38 1.70; In 27: 2.13 -0.47 -0.94; O 129: 0.79 0.92 -2.05; O 150: 2.50 0.94 0.54; O 123: -0.64 -1.63 2.18; O 128: 0.96 -1.79 -2.03; O 86: -2.09 1.00 1.86; In 18: -1.05 1.93 -2.24; O 74: 2.08 -2.43 0.41; Zn 63: 1.23 -2.29 2.11; O 101: 1.86 -0.45 2.78; O 118: -3.01 -1.75 0.33; O 82: 0.13 2.12 2.85; Zn 56: -1.73 -2.91 1.14; O 137: -1.62 3.17 -0.67; In 16: 0.35 -0.70 -3.66; O 116: -1.39 0.40 -3.59; Ga 36: 2.91 2.55 -0.37; In 29: 0.67 -3.65 -1.21; In 5: -3.14 2.35 0.47", "about_this_form": ["The perfect film here is a lower form of the cell, to which the search for this defect led.", "This form came from a search for H on metal, which usually isn't the lowest at this charge: in r²SCAN a hydroxyl beside a metal–metal bond is often lower."], "nuclei": [{"nucleus": "²H of atom 168", "is": "an H on metal", "neighbours_(and_how_many_O_each_metal_has)": "In at 1.74 Å (4 O), In at 2.38 Å (6 O); nearest O at 2.38 and 2.73 Å", "C_Q_MHz": {"r²SCAN": 0.055, "LAK": 0.057, "HSE06": 0.055}, "η": {"r²SCAN": 0.25, "LAK": 0.25, "HSE06": 0.26}}, {"nucleus": "¹⁷O of atom 150", "is": "the most changed O within 4 Å", "neighbours_(and_how_many_O_each_metal_has)": "Ga at 1.89 Å (5 O), In at 2.08 Å (6 O), In at 2.12 Å (6 O)", "from_the_defect_Å": 2.73, "in_the_perfect_film": "Ga at 2.00 Å (5 O), In at 2.13 Å (6 O), In at 2.26 Å (6 O), In at 2.34 Å (5 O)", "moved_from_there_Å": 0.37, "in_the_perfect_film_in_r²SCAN": {"C_Q_MHz": -2.15, "η": 0.77}, "C_Q_MHz": {"r²SCAN": 3.39, "LAK": 3.14, "HSE06": 3.6}, "η": {"r²SCAN": 0.66, "LAK": 0.74, "HSE06": 0.61}}, {"nucleus": "¹¹⁵In of atom 1", "is": "the nearest metal to an H on metal", "neighbours": "O at 2.09, 2.19, 2.22 and 2.29 Å; H at 1.74 Å; nearest metal Zn at 2.92 Å", "from_the_defect_Å": 1.74, "in_the_perfect_film": "O at 2.05, 2.12, 2.14, 2.28 and 2.34 Å; nearest metal Zn at 2.95 Å", "moved_from_there_Å": 0.31, "in_the_perfect_film_in_r²SCAN": {"C_Q_MHz": 367, "η": 0.63}, "C_Q_MHz": {"r²SCAN": -365, "LAK": -359, "HSE06": -382}, "η": {"r²SCAN": 0.42, "LAK": 0.42, "HSE06": 0.42}}], "other_atoms_within_4_Å": {"columns": "the atom (and its neighbours), its distance from the defect in Å, C_Q in MHz in the perfect film in r²SCAN, the same here in r²SCAN, LAK and HSE06, and η here in r²SCAN", "rows": ["In 27 (6 O and 1 H, was 6 O) 2.38 -225 -321 -319 -337 0.74", "O 129 (In3Ga) 2.38 3.37 -3.14 -3.00 -3.26 0.77", "O 123 (InZn3) 2.79 -3.37 -1.64 -1.55 -1.75 0.94", "O 128 (In3) 2.87 5.21 5.19 4.77 5.45 0.27", "O 86 (In3Ga) 2.97 -1.40 2.11 1.99 2.20 0.97", "In 18 (5 O) 3.14 306 -316 -311 -336 0.98", "O 74 (In2GaZn) 3.22 -2.31 -2.36 -2.32 -2.42 0.44", "Zn 63 (4 O) 3.35 23.1 22.4 22.7 22.7 0.45", "O 101 (In2Zn2) 3.38 -2.44 -2.68 -2.53 -2.84 0.35", "O 118 (In2Zn) 3.50 3.17 -3.28 -3.00 -3.51 0.95", "O 82 (InGaZn) 3.55 4.64 4.71 4.28 4.98 0.54", "Zn 56 (4 O) 3.57 -25.0 -19.5 -19.5 -20.2 0.69", "O 137 (In3) 3.62 6.17 6.21 5.78 6.49 0.48", "In 16 (5 O) 3.74 100 109 107 116 0.33", "O 116 (In3) 3.87 4.47 4.33 3.80 4.66 0.47", "Ga 36 (5 O) 3.88 14.6 13.6 13.6 14.2 0.45", "In 29 (5 O) 3.90 206 -215 -214 -229 0.77", "In 5 (5 O) 3.95 -179 178 176 189 0.81"]}, "run_times": ["r²SCAN ground state, with core levels and field gradients, in VASP, 2 runs (168 to 169 atoms): 645 to 749 s each on 16 vCPUs (AMD EPYC, Intel Xeon).", "LAK ground state, with core levels and field gradients, in VASP (169 atoms): 564 s on 16 vCPUs (AMD EPYC).", "HSE06 ground state, with core levels and field gradients, in VASP (169 atoms): 4,254 s on 16 vCPUs (AMD EPYC)."]}